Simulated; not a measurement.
{"formula": "Be2Sn2As3P", "space_group": "C2", "property": "point defect", "of": {"defect": "O on P's site"}, "method": {"name": "r²SCAN supercell at one k-point, searched from several starting structures in PBEsol, corrected for its size, and set against HSE06's band edges", "program": "VASP 6.6.1, with our DFT code for the band edges and the permittivity, and pydefect 0.10.1 for the correction"}, "notes": ["Charges from +1 to −3 were calculated, in a supercell of 48 atoms whose images lie 10.4 Å apart. There, at one mean-value k-point, away from Γ, VASP relaxed 20 defect structures with PBEsol, and then, with r²SCAN, the best at each charge that the defect held. A relaxation stops, often at its first step in the second functional, once it is predicted to gain under 4 meV more in the first or 8 meV in the second, and that gain is counted. One that runs out of steps may have up to 50 meV left. The size correction (after Kumagai and Oba) uses a static permittivity of 12.8 to 13.1 by axis.", "O₂ is taken as no richer than at 1000 K and 1 bar, and all else is at 0 K."], "caution": "Some of these results are doubtful; see the notes after them.", "structure": {"cell": {"a": 12.473, "b": 5.562, "c": 5.561, "beta": 116.28}, "sites": [["Be", "4c", 0.1214, 0, 0.3804], ["Sn", "4c", 0.1241, 0.4876, 0.87], ["As", "2a", 0, 0.7955, 0], ["As", "4c", 0.2499, 0.7439, 0.6952], ["P", "2b", 0, 0.1954, 0.5]], "relaxed_in": "r²SCAN", "starting_structure": "a calculated one from the Open Quantum Materials Database"}, "values": {"host_band_gap_eV": 1.36, "stable_charges": [1, -1, -2], "further_charges_may_be_stable": true, "transition_levels": [{"charges": "+1/-1", "above_valence_band_eV": 0.2, "below_conduction_band_eV": 1.16}, {"charges": "-1/-2", "above_valence_band_eV": 1.18, "below_conduction_band_eV": 0.18}], "formation_energy_with_fermi_level_at_valence_band_top_eV": {"+1": 3.35, "0": 3.56, "-1": 3.76, "-2": 4.94, "-3": 6.39}, "formation_energy_with_fermi_level_in_mid_gap_eV": 3.07, "growth_for_these_energies": {"favours_the_defect": "most", "chemical_potentials_from_elements_at_0_K_eV": {"O": -5.26, "P": -0.25}, "in_equilibrium_with": ["elemental Sn", "solid BeP₂ from the Materials Project", "solid BeSnAs₂ from the Materials Project", "solid SnAs (structure by analogy)", "solid BeO from the Materials Project"]}, "unpaired_electrons": {"+1": 0, "-1": 0, "-2": 1}, "capture_of_a_carrier": {"charge_before": 1, "captures": "electron", "zero_phonon_line_eV": 1.14, "relaxation_energy_eV": 0.34, "mean_phonon_energy_meV": 28, "huang_rhys_factor": 11.9, "classical_barrier_to_nonradiative_capture_eV": 0.49, "emission_peak_if_radiative_eV": 0.81, "emission_width_at_300_K_eV": 0.33}}, "ground_state": {"method": "r²SCAN", "program": "our DFT code", "energy_above_hull_meV_per_atom": 3, "magnetic_order": "none"}, "notes_on_the_results": {"notes": ["Aligned by the mean electrostatic potential, HSE06's valence-band top lies 0.21 eV below r²SCAN's, and its conduction-band bottom 0.16 eV above r²SCAN's, whose gap is 0.99 eV with the supercell's settings. These values leave out spin–orbit coupling, which narrows the ground state's gap by 0.09 eV. Unless it is said below, a deep level stays put while those edges move, so its depth changes by that edge's shift.", "The level (+1/−1) takes more than one electron at once, but there the charge 0 lies 0.01 eV higher, so near that a negative U isn't shown.", "At a charge of +1, it has 2 Be at 1.64 Å and 1 Sn at 2.32 Å, where P had 2 Be at 2.19 Å and 2 Sn at 2.54 Å (of which 1 Sn is now 3.02 Å away). At a charge of −1, it has 2 Be at 1.53 Å, where P had 2 Be at 2.19 Å and 2 Sn at 2.54 Å (of which 2 Sn are now 2.74 to 2.89 Å away), and lies 0.7 Å off the site. At a charge of −2, with one unpaired electron and 59% of the atoms' spin on two Sn and two As, it has 2 Be at 1.52 Å, where P had 2 Be at 2.19 Å and 2 Sn at 2.54 Å (of which 2 Sn are now 2.84 to 2.93 Å away), and lies 0.9 Å off the site.", "These energies put the crystal 3 meV per atom above its competing phases of other formulas, which is within the functional's error, so it is taken as level with them, which narrows the chemical potentials' range or fixes them.", "At a charge of +1 the defect can capture an electron from the conduction-band bottom, which frees 1.14 eV. The atoms then move, by 3.8 amu^½ Å in mass-weighted distance, and give 0.34 eV to phonons, so the emission peaks at 0.81 eV. Of that relaxation, 0.02 eV is the correction for the cell's size, mostly for the ions' polarisation beyond it. The motion and its forces are only those within the cell. By the forces that set off that motion, the phonons' mean energy is 28 meV, and so the Huang–Rhys factor is 12. That makes the band 0.23 eV wide at half its height in the cold, and 0.33 eV at 300 K. The two states' parabolas cross 0.49 eV up, which is the classical barrier to capture without light. Any error in HSE06's gap passes into these energies. This capture is at the level (+1/0), 0.22 eV above the valence-band top and 1.14 eV below the conduction-band bottom. That isn't among the levels above, since the state at a charge of 0 misses being stable by 0.01 eV where it comes nearest. In that state, with one unpaired electron and 38% of the atoms' spin on one Sn, it has 2 Be at 1.62 Å and 1 Sn at 2.28 Å, where P had 2 Be at 2.19 Å and 2 Sn at 2.54 Å (of which 1 Sn is now 2.99 Å away), and lies 0.5 Å off the site. Stiff modes rule the phonons' mean energy, so the Huang–Rhys factor is a lower bound. In our tests in GaN, this method's emission peaks were 0.15 to 0.9 eV too low.", "That near the conduction-band bottom, and at so high a charge, (−1/−2) may not lie in the gap at all, given the error of the correction for the cell's size. Not every starting structure settled in the search for a distortion that traps a hole at a charge of −1, so a lower state at a charge of 0 may have been missed.", "These further numbers aren't settled. At a charge of 0 the search for a trapped hole found one that is bound by 0.09 eV, but only 17% of it lies on its leading atom. The distortion that traps the hole costs 0.38 eV, so that its light would peak at 0.89 eV.", "The size correction reaches 1.7 eV, so the energy at a charge of −3 is less sure. Only the nearest neighbours are listed, so longer bonds may be left out.", "The remaining notes are on the crystal's structure and ground state.", "At its size, the gap in r²SCAN is typically 20 to 40% too narrow, by our tests, and can be under half the real one."], "on_the_method": {"known_error": "Twenty donors' levels were 0.15 eV from measured ones on average, but the seven deeper than 0.1 eV were 0.4 off and the worst 1.4; formation energies were 0.5 eV off for Schottky and Frenkel pairs, nearly all in halides, and a like calculation of neutral oxygen vacancies was 0.8 eV off."}}, "run_times": {"this_property": ["Our DFT code, r²SCAN single point (8 atoms, 48 k-points): 5 s on 4 vCPUs (AMD EPYC 9R45).", "Our DFT code, HSE06 single point with band energies (8 atoms, 5×5×5 k-mesh, bands at 3 k-points): 2.9 min on 16 vCPUs (AMD EPYC).", "Our DFT code, r²SCAN single point with band energies (8 atoms, 135 k-points, bands at 4 k-points): 10 s on 4 vCPUs (Intel Xeon 6975P-C).", "Our DFT code, r²SCAN DFPT Γ-point phonons, permittivity and Born charges with their ground state (8 atoms, 128 k-points, 432-point k-mesh for the density and further k-points of its own for the field's response): 55 s on 16 vCPUs (AMD EPYC).", "pydefect, finite-size charge corrections, 27 runs: 1 to 4 s each on 4 vCPUs (AMD EPYC), summing to 62 s.", "Its runs, timed or not, include those on the perfect crystal, and any on an element, but not those behind its hull of competing phases."]}}